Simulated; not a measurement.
{"about": "The threshold displacement energy is the least kinetic energy that one atom of a crystal has to be given for a defect to be left behind. It decides which ions and electrons damage the crystal in plasma etching, ion implantation and electron microscopy, and it depends strongly on the direction of the kick.", "case": "B, bonded to 4 N, in BN (zinc blende structure), kicked in one direction (about 3° off [−1 −1 −1], 68° from pointing at a bonded neighbour)", "series": ["Displacing B, bonded to 4 N, in BN (zinc blende structure), as the kick's direction (indexed in cubic axes) changes", "Displacing an atom A, bonded to 4 X, in crystals AX of the zinc blende structure, with the kick's direction fixed (about 3° off [−1 −1 −1], 68° from pointing at a bonded neighbour), as the crystal changes"], "method": "Born–Oppenheimer molecular dynamics in r²SCAN, in VASP (plane waves to 400 eV, the PAW files B_GW, N_GW_new, the Γ point alone, no spin, and Gaussian smearing of 0.1 eV), in a cell of 184 atoms at the lattice constants of r²SCAN. One atom of the relaxed crystal is given the kick, and our own velocity Verlet integrator moves the atoms on VASP's forces. Friction on the half of the atoms that lie farthest from the kick stands in for the rest of the crystal. A trajectory ends once every atom is back on a site of its own element, though not necessarily its first one, or once the damage has stopped changing. What is left is then relaxed, and counts as damage if an atom is still out of place and the cell lies over 0.5 eV above the perfect one. The kick is raised in strides of 20%, or more while no atom gets far, and the first stride that leaves damage is halved. Where an atom first went over 1.8 bonds and came back, at under two thirds of the threshold, the kicks 9.5% on either side are tried too.", "limits": "The nuclei are classical and start at rest, with no thermal or zero-point motion, which would blur the threshold. The electrons stay in their lowest state without spin, so excited states and doping play no part. The cell as a whole is neutral, though a vacancy and an interstitial in it can take opposite charges. Damage counts as lasting if it's still there at the end, however small the barrier to its healing, so much of it may not survive at room temperature. A stronger kick doesn't always leave more damage, and a narrow window of damage can be missed between the kicks that were tried, or below them.", "tests_of_the_method": "The cell's size, the friction and the rules for ending a trajectory were tested without DFT, on 180 thresholds in eight classical models of Si, diamond, SiC, GaN, CdTe, quartz and MgO, against longer runs in cells of about 4,000 atoms with no friction, and with the damage relaxed in both. Of the thresholds for any damage, 60% were the same and 86% within 20%, but 8% differed by over a factor of 1.5, and those for a vacancy and an interstitial did about as well. In the same models a search in steps of 9.5% found a lower window of damage in a tenth of the cases, a median 30% lower. The PAW files' errors at short range are from two free atoms' energy in r²SCAN, in VASP at 400 eV, less that with all electrons, in PySCF. Of 24 relaxed vacancy–interstitial pairs that were drawn at random (in Al2O3, AlN, GaAs, Ge, MgO, Si3N4, SiC, SiGe, SiO2), and run for 0.5 ps at about 250 K, 24 lasted. ", "lab_check": "In tetrahedral semiconductors this method passed its check against measurements. It sets r²SCAN's least threshold for a vacancy and an interstitial, over 10 to 16 directions, against one study's least threshold for each atom, as measured by irradiation with electrons: Si in Si, 10.4 against 12.9 eV (−19%, Loferski and Rappaport, Phys. Rev. 111, 432 (1958)); Ge in Ge, 9.52 against 14.5 eV (−34%, Loferski and Rappaport, Phys. Rev. 111, 432 (1958)); C in diamond, 31.1 against 35 eV (−11%, Phys. Rev. B 14, 3690 (1976)); C in SiC (3C), 18 against 21 eV (−14%, Limoge, C. R. Physique 9, 370 (2008)); As in GaAs, 10.4 against 10 eV (+4%, Barry et al., IEEE Trans. Nucl. Sci. 37, 1726 (1990)); P in InP, 10.4 against 8 eV (+30%, Massarani and Bourgoin, Phys. Rev. B 34, 2470 (1986)); Ga in GaN, 23.7 against 19 eV (+25%, IEEE Trans. Nucl. Sci. (2002)). The median error is 19%, against a pass mark of 25%. Of the 13 pairs whose measured values differ by a factor of 1.5 or more, 11 are in the right order, against a mark of 80%, and the error in their log ratios is 32% of those ratios' size, against a mark of 50%. Our rule for an empty site was changed after InP's first results had been seen. That is 7 of the 14 atoms that were planned, and the rest were left out for their cost and their little use in chips. Indium in InP wasn't among them, as its two measurements disagree (3 to 4 eV, and 6.7), but our 10.4 eV is at least 55% over both, and with 6.7 the pairs' order would just miss its mark. Our damage may be among any element and has to last only a picosecond or less, whereas a measurement is put down to one element, and sees only defects that last far longer.", "crystal_in_r²SCAN": {"name": "BN (zinc blende structure)", "axes_in_which_directions_are_indexed_Å": {"a": [3.609, 0.0, 0.0], "b": [0.0, 3.609, 0.0], "c": [0.0, 0.0, 3.609]}, "volume_per_atom_Å³": 5.88, "masses_Da": {"B": 10.81, "N": 14.01}, "shortest_distance_between_the_supercell's_images_Å": 11.1, "the_struck_atom's_bonds_Å": {"N": [1.56, 1.56, 1.56, 1.56]}, "the_struck_atom's_Bader_charge": 2.19, "mean_Bader_charges": {"B": 2.19, "N": -2.19}}, "direction": {"name": "about 3° off [−1 −1 −1], 68° from pointing at a bonded neighbour", "unit_vector": [-0.579, -0.539, -0.612], "atoms_near_its_line": [{"element": "N", "ahead_Å": 0.46, "aside_Å": 1.49}, {"element": "N", "ahead_Å": 0.52, "aside_Å": 1.47}, {"element": "N", "ahead_Å": 0.59, "aside_Å": 1.45}, {"element": "B", "ahead_Å": 2.08, "aside_Å": 1.48}, {"element": "B", "ahead_Å": 2.15, "aside_Å": 1.38}, {"element": "N", "ahead_Å": 2.6, "aside_Å": 1.47}, {"element": "N", "ahead_Å": 2.67, "aside_Å": 1.36}, {"element": "B", "ahead_Å": 4.17, "aside_Å": 1.48}, {"element": "B", "ahead_Å": 4.23, "aside_Å": 1.29}, {"element": "N", "ahead_Å": 4.68, "aside_Å": 0.25}]}, "threshold_displacement_energy_in_r²SCAN": {"for_any_lasting_damage": {"eV": 59.0, "between_eV": [56.3, 61.6]}, "for_a_vacancy_and_an_interstitial": {"eV": 59.0, "between_eV": [56.3, 61.6]}, "about": "Each is the middle of the two kicks that it lies between. The second needs an empty site: one that is left over when as many sites as possible are each given an atom of their own, within 0.8 of their shortest bond, or 0.65 for an atom of another element that has a nearer site. The second is usually sought up to three times the first, or 153 eV. The first also counts switched bonds and swapped atoms, if they cost over 0.5 eV. Either counts damage among any of the crystal's elements, and not only the struck one."}, "kicks_tried_in_r²SCAN": [{"kick_eV": 11.9, "outcome": "no damage: the crystal healed", "farthest_move_of_the_struck_atom_Å": 1.41, "most_kinetic_energy_of_another_atom_eV": 1.6, "fs": 63, "steps": 47, "drift_in_energy_as_percent_of_the_kick": 0.4}, {"kick_eV": 14.3, "outcome": "no damage: the crystal healed", "farthest_move_of_the_struck_atom_Å": 1.62, "most_kinetic_energy_of_another_atom_eV": 1.7, "fs": 56, "steps": 45, "drift_in_energy_as_percent_of_the_kick": 0.1}, {"kick_eV": 17.2, "outcome": "no damage: the crystal healed", "farthest_move_of_the_struck_atom_Å": 1.96, "most_kinetic_energy_of_another_atom_eV": 5.8, "fs": 93, "steps": 68, "drift_in_energy_as_percent_of_the_kick": 0.5}, {"kick_eV": 18.8, "outcome": "no damage: the crystal healed", "farthest_move_of_the_struck_atom_Å": 2.33, "most_kinetic_energy_of_another_atom_eV": 3.4, "fs": 116, "steps": 76, "drift_in_energy_as_percent_of_the_kick": 0.1}, {"kick_eV": 20.6, "outcome": "no damage: the crystal healed", "farthest_move_of_the_struck_atom_Å": 3.14, "most_kinetic_energy_of_another_atom_eV": 3.5, "fs": 197, "steps": 104, "drift_in_energy_as_percent_of_the_kick": 0.3}, {"kick_eV": 22.6, "outcome": "no damage: the crystal healed", "farthest_move_of_the_struck_atom_Å": 3.3, "most_kinetic_energy_of_another_atom_eV": 4.3, "fs": 173, "steps": 100, "drift_in_energy_as_percent_of_the_kick": -0.3}, {"kick_eV": 24.8, "outcome": "no damage: the crystal healed", "farthest_move_of_the_struck_atom_Å": 3.44, "most_kinetic_energy_of_another_atom_eV": 3.4, "fs": 131, "steps": 84, "drift_in_energy_as_percent_of_the_kick": -0.8}, {"kick_eV": 29.7, "outcome": "no damage: the crystal healed", "farthest_move_of_the_struck_atom_Å": 3.58, "most_kinetic_energy_of_another_atom_eV": 2.5, "fs": 112, "steps": 87, "drift_in_energy_as_percent_of_the_kick": -0.5}, {"kick_eV": 35.7, "outcome": "no damage: the crystal healed", "farthest_move_of_the_struck_atom_Å": 3.7, "most_kinetic_energy_of_another_atom_eV": 5.3, "fs": 95, "steps": 92, "drift_in_energy_as_percent_of_the_kick": -0.4}, {"kick_eV": 42.8, "outcome": "no damage: the crystal healed", "farthest_move_of_the_struck_atom_Å": 3.79, "most_kinetic_energy_of_another_atom_eV": 10.8, "fs": 84, "steps": 97, "drift_in_energy_as_percent_of_the_kick": -0.4}, {"kick_eV": 51.4, "outcome": "no damage: the crystal healed", "farthest_move_of_the_struck_atom_Å": 3.87, "most_kinetic_energy_of_another_atom_eV": 17.8, "fs": 79, "steps": 103, "drift_in_energy_as_percent_of_the_kick": -0.5}, {"kick_eV": 56.3, "outcome": "no damage: the crystal healed", "farthest_move_of_the_struck_atom_Å": 3.91, "most_kinetic_energy_of_another_atom_eV": 22.1, "fs": 105, "steps": 130, "drift_in_energy_as_percent_of_the_kick": -0.5}, {"kick_eV": 61.6, "outcome": "damage (empty sites: 1 B; atoms between sites or sharing one: 1 B)", "farthest_move_of_the_struck_atom_Å": 3.94, "most_kinetic_energy_of_another_atom_eV": 26.7, "stored_energy_eV": 14.18, "fs": 267, "steps": 192, "drift_in_energy_as_percent_of_the_kick": -1.2}], "course_of_the_weakest_damaging_kick_in_r²SCAN": {"kick_eV": 61.6, "columns": ["fs", "the struck atom's distance from its site, Å", "its kinetic energy, eV", "the cell's potential energy, eV"], "rows": [[2.04, 0.67, 57.43, 4.17], [3.07, 0.99, 53.99, 7.52], [4.5, 1.43, 48.55, 12.62], [6.78, 2.07, 41.37, 18.21], [10.09, 2.95, 39.0, 17.17], [15.0, 3.94, 0.44, 37.04], [22.57, 3.61, 1.54, 35.01], [34.05, 3.19, 0.22, 42.39], [50.86, 2.53, 3.85, 38.55], [75.93, 0.25, 9.87, 29.46], [114.8, 0.79, 0.25, 32.75], [172.29, 0.23, 0.49, 28.58], [258.78, 0.15, 0.1, 23.29]], "highest_potential_energy": {"eV": 43.89, "as_percent_of_the_kick": 71, "fs": 43.8, "the_struck_atom's_distance_from_its_site_Å": 3.17}, "most_kinetic_energy_of_another_atom": {"element": "N", "eV": 26.7, "fs": 16.2}, "closest_approaches_Å": {"B–B": 1.45, "B–N": 0.86, "N–N": 1.79}, "error_of_the_PAW_files_for_two_free_atoms_that_close_as_percent_of_the_kick": {"B–B": 0.0, "B–N": 0.4}}, "what_it_leaves_in_r²SCAN": {"kick_eV": 61.6, "the_struck_atom_ends": "on its own site, 0.0 Å from its start", "empty_sites": [{"element": "B", "from_the_struck_atom's_site_Å": 6.25}], "atoms_out_of_place": 1, "those_atoms": [{"atom": "another B (number 98)", "moved_Å": 3.0, "nearest_site": "N", "from_that_site_Å": 1.52, "from_the_nearest_empty_site_or_its_periodic_image_Å": 3.0, "neighbours_Å": [["N", 1.49], ["N", 1.49], ["N", 1.5], ["N", 1.63], ["B", 1.96], ["B", 1.96], ["B", 1.96], ["B", 2.0]]}], "atoms_that_took_a_like_atom's_site": 0, "stored_energy_eV": 14.18, "stored_as_percent_of_the_kick": 23}, "energies_by_method": {"about": "Single points in VASP, without spin, on the r²SCAN structures from the kick of 61.6 eV, each less the perfect cell's energy in the same method. They show how far the methods agree on the energies behind the threshold, and aren't thresholds themselves.", "potential_energy_of_its_highest_frame": {"r²SCAN": {"eV": 43.89}, "PBEsol": {"eV": 43.54, "percent_over_r²SCAN": -0.8}, "RPBE": {"eV": 43.96, "percent_over_r²SCAN": 0.2}, "HSE06": {"eV": 44.54, "percent_over_r²SCAN": 1.5}, "with_other_settings": {"r²SCAN on four k-points": {"eV": 43.92, "percent_over_r²SCAN": 0.1}}, "the_methods_agree_on_its_sign": true}, "energy_stored_in_the_relaxed_damage": {"r²SCAN": {"eV": 14.18}, "PBEsol": {"eV": 14.06, "percent_over_r²SCAN": -0.9}, "RPBE": {"eV": 14.1, "percent_over_r²SCAN": -0.5}, "HSE06": {"eV": 14.43, "percent_over_r²SCAN": 1.8}, "with_other_settings": {"r²SCAN on four k-points": {"eV": 14.19, "percent_over_r²SCAN": 0.1}}, "the_methods_agree_on_its_sign": true}, "spin": "In r²SCAN, a start from parallel moments on the atoms around the damage finds no lower state with spin."}, "projectiles_from_r²SCAN's_threshold_for_any_damage": {"about": "The least energy with which each could hand a free atom of this element 59.0 eV, in one head-on collision. These aren't a real ion's thresholds: it loses energy on its way in and pushes on several atoms at once, but in a compound can hand on more by way of another element's atom.", "ions_eV": {"H": 189.0, "He": 74.8, "B": 59.0, "F": 63.8, "Ar": 88.0, "As": 134.0, "Xe": 210.0}, "electron_keV": 236.0}, "repeats": [{"method": "RPBE in place of r²SCAN, at its own lattice constants", "about": "Its search began at the main one's two deciding kicks, and has the same steps of 9.5%, so a smaller change may not show. Even two runs of one kick with the same settings can end differently, as tiny differences grow, so a change needn't come from what was altered.", "threshold_for_any_lasting_damage_eV": 53.8, "percent_over_the_main_one": -9, "kicks_that_left_no_damage_eV": [46.9, 51.4], "kicks_that_left_damage_eV": [56.3, 61.6]}], "structures": {"about": "Lengths are in Å, positions are Cartesian, and atoms are counted from 0.", "primitive_cell": {"symbols": ["B", "N"], "cell": [[0.0, 1.8044, 1.8044], [1.8044, 0.0, 1.8044], [1.8044, 1.8044, 0.0]], "positions": [[0.0, 0.0, 0.0], [0.9022, 0.9022, 0.9022]]}, "struck_atom_of_the_primitive_cell": 0, "supercell_in_primitive_vectors": [[5, -2, -3], [3, 3, -2], [4, -2, 2]], "struck_atom_of_the_supercell": {"number": 0, "starts_at": [0.0, 0.0, 0.0]}, "supercell_after_the_kick_of_61.6_eV": {"symbols": ["B", "N", "B", "N", "B", "N", "B", "N", "B", "N", "B", "N", "B", "N", "B", "N", "B", "N", "B", "N", "B", "N", "B", "N", "B", "N", "B", "N", "B", "N", "B", "N", "B", "N", "B", "N", "B", "N", "B", "N", "B", "N", "B", "N", "B", "N", "B", "N", "B", "N", "B", "N", "B", "N", "B", "N", "B", "N", "B", "N", "B", "N", "B", "N", "B", "N", "B", "N", "B", "N", "B", "N", "B", "N", "B", "N", "B", "N", "B", "N", "B", "N", "B", "N", "B", "N", "B", "N", "B", "N", "B", "N", "B", "N", "B", "N", "B", "N", "B", "N", "B", "N", "B", "N", "B", "N", "B", "N", "B", "N", "B", "N", "B", "N", "B", "N", "B", "N", "B", "N", "B", "N", "B", "N", "B", "N", "B", "N", "B", "N", "B", "N", "B", "N", "B", "N", "B", "N", "B", "N", "B", "N", "B", "N", "B", "N", "B", "N", "B", "N", "B", "N", "B", "N", "B", "N", "B", "N", "B", "N", "B", "N", "B", "N", "B", "N", "B", "N", "B", "N", "B", "N", "B", "N", "B", "N", "B", "N", "B", "N", "B", "N", "B", "N"], "cell": [[-9.0221, 3.6089, 5.4133], [1.8044, 1.8044, 10.8266], [0.0, 10.8266, 3.6089]], "positions": [[0.0, 0.0, 0.0], [0.9, 0.91, 0.91], [-0.01, 1.81, 1.81], [0.9, 2.71, 2.71], [-0.01, 5.43, 1.8], [0.9, 6.32, 2.71], [-1.81, 1.82, 3.61], [-0.9, 2.71, 4.51], [-0.01, 3.61, 3.61], [0.9, 4.52, 4.51], [-0.01, 1.8, 5.42], [0.9, 2.71, 6.32], [-3.62, 3.61, 3.61], [-2.71, 4.51, 4.51], [-1.82, 5.43, 3.6], [-0.9, 6.32, 4.51], [0.0, 7.23, 3.61], [0.91, 8.12, 4.52], [-1.81, 3.61, 5.41], [-0.9, 4.51, 6.31], [0.0, 5.42, 5.41], [0.91, 6.31, 6.31], [0.0, 3.6, 7.22], [0.91, 4.5, 8.12], [-5.42, 3.6, 5.41], [-4.51, 4.52, 6.32], [-3.61, 5.41, 5.39], [-2.7, 6.31, 6.3], [-1.79, 7.23, 5.39], [-0.9, 8.12, 6.32], [0.01, 9.03, 5.41], [0.91, 9.93, 6.32], [-3.61, 3.59, 7.21], [-2.7, 4.5, 8.12], [-1.79, 5.4, 7.21], [-0.88, 6.29, 8.09], [0.03, 7.22, 7.21], [0.93, 8.12, 8.09], [-1.79, 3.59, 9.03], [-0.9, 4.51, 9.93], [0.03, 5.4, 9.03], [0.93, 6.29, 9.92], [0.01, 3.61, 10.84], [0.9, 4.51, 11.73], [-7.23, 5.4, 5.41], [-6.31, 6.31, 6.32], [-5.42, 7.21, 5.39], [-4.51, 8.12, 6.3], [-3.6, 9.03, 5.39], [-2.7, 9.93, 6.32], [-1.79, 10.84, 5.41], [-0.9, 11.73, 6.32], [-7.23, 3.6, 7.21], [-6.31, 4.52, 8.12], [-5.46, 5.37, 7.17], [-4.47, 6.35, 8.16], [-3.6, 7.23, 7.09], [-2.73, 8.1, 8.13], [-1.75, 9.08, 7.19], [-0.9, 9.92, 8.12], [0.0, 10.83, 7.23], [0.9, 11.73, 8.12], [-5.42, 3.58, 9.02], [-4.51, 4.49, 9.93], [-3.6, 5.29, 9.03], [-2.73, 6.32, 9.9], [-1.58, 7.23, 9.03], [-0.8, 8.05, 9.85], [0.0, 9.0, 9.05], [0.9, 9.92, 9.93], [-3.6, 3.59, 10.83], [-2.7, 4.52, 11.73], [-1.75, 5.39, 10.88], [-0.91, 6.32, 11.72], [-0.01, 7.25, 10.8], [0.91, 8.12, 11.72], [-1.8, 3.61, 12.64], [-0.9, 4.52, 13.53], [0.0, 5.43, 12.63], [0.9, 6.32, 13.53], [-7.24, 7.22, 7.21], [-6.33, 8.12, 8.12], [-5.42, 9.04, 7.2], [-4.54, 9.95, 8.09], [-3.6, 10.86, 7.2], [-2.71, 11.76, 8.09], [-7.24, 5.4, 9.02], [-6.33, 6.31, 9.93], [-5.54, 7.22, 9.03], [-4.5, 8.09, 9.9], [-3.6, 9.25, 9.03], [-2.78, 10.03, 9.85], [-1.82, 10.82, 9.05], [-0.91, 11.73, 9.93], [-5.43, 5.4, 10.84], [-4.54, 6.28, 11.75], [-3.6, 7.23, 11.05], [-2.78, 8.05, 11.83], [-3.53, 7.29, 9.09], [-0.83, 10.0, 11.8], [-0.04, 10.79, 10.86], [0.92, 11.75, 11.73], [-3.61, 5.4, 12.66], [-2.71, 6.29, 13.56], [-1.83, 7.25, 12.62], [-0.91, 8.12, 13.53], [-0.03, 9.06, 12.59], [0.93, 9.93, 13.55], [-7.23, 10.83, 7.21], [-6.33, 11.74, 8.12], [-5.42, 12.63, 7.22], [-4.52, 13.54, 8.12], [-7.24, 9.04, 9.03], [-6.31, 9.92, 9.92], [-5.42, 10.86, 9.02], [-4.53, 11.76, 9.92], [-3.62, 12.63, 9.02], [-2.71, 13.54, 9.92], [-7.24, 7.22, 10.84], [-6.31, 8.12, 11.73], [-5.44, 9.07, 10.87], [-4.51, 9.92, 11.72], [-3.58, 10.82, 10.8], [-2.7, 11.73, 11.72], [-1.8, 12.62, 10.83], [-0.9, 13.53, 11.73], [-7.22, 5.41, 12.64], [-6.32, 6.32, 13.54], [-5.42, 7.22, 12.66], [-4.53, 8.12, 13.56], [-3.58, 9.0, 12.62], [-2.7, 9.92, 13.53], [-1.76, 10.79, 12.59], [-0.89, 11.75, 13.56], [0.01, 12.62, 12.64], [0.91, 13.54, 13.54], [-5.42, 5.41, 14.44], [-4.51, 6.31, 15.35], [-3.62, 7.21, 14.43], [-2.71, 8.12, 15.34], [-1.8, 9.02, 14.41], [-0.9, 9.93, 15.34], [0.01, 10.83, 14.43], [0.91, 11.74, 15.35], [-7.22, 12.64, 9.02], [-6.32, 13.54, 9.93], [-7.21, 10.84, 10.83], [-6.31, 11.73, 11.72], [-5.42, 12.63, 10.82], [-4.51, 13.53, 11.73], [-7.21, 9.02, 12.64], [-6.31, 9.92, 13.53], [-5.4, 10.82, 12.63], [-4.5, 11.72, 13.53], [-3.59, 12.61, 12.62], [-2.7, 13.53, 13.54], [-7.21, 7.21, 14.45], [-6.31, 8.11, 15.35], [-5.41, 9.01, 14.44], [-4.51, 9.92, 15.34], [-3.6, 10.82, 14.42], [-2.7, 11.73, 15.34], [-1.79, 12.63, 14.44], [-0.9, 13.54, 15.35], [-7.21, 12.62, 12.63], [-6.31, 13.53, 13.53], [-7.21, 10.82, 14.43], [-6.31, 11.72, 15.33], [-5.41, 12.62, 14.43], [-4.51, 13.53, 15.34], [-7.21, 9.02, 16.24], [-6.31, 9.92, 17.14], [-5.42, 10.83, 16.23], [-4.51, 11.73, 17.14], [-3.61, 12.63, 16.23], [-2.71, 13.54, 17.13], [-7.23, 14.42, 14.45], [-6.32, 15.33, 15.34], [-7.23, 12.63, 16.24], [-6.31, 13.53, 17.14], [-5.42, 14.43, 16.24], [-4.52, 15.33, 17.15], [-7.22, 14.44, 18.05], [-6.31, 15.34, 18.95]]}}, "run_times": ["r²SCAN relaxation of the crystal's own cell in VASP (2 atoms): 31 s on 16 vCPUs (AMD EPYC).", "r²SCAN relaxation in VASP (184 atoms): 177 s on 32 vCPUs (Intel Xeon).", "a leg of a r²SCAN trajectory in VASP, 14 runs (184 atoms): 1,013 to 3,648 s each on 32 vCPUs (AMD EPYC, Intel Xeon).", "r²SCAN relaxation after a trajectory, in VASP (184 atoms): 333 s on 32 vCPUs (AMD EPYC).", "single points in VASP (r²SCAN, PBEsol, RPBE), 3 runs (184 atoms): 93 to 136 s each on 32 vCPUs (AMD EPYC, Intel Xeon).", "single point in VASP (r²SCAN), 4 runs (184 atoms): 178 to 272 s each on 32 vCPUs (AMD EPYC, Intel Xeon).", "single points in VASP (r²SCAN, HSE06), 3 runs (184 atoms): 301 to 498 s each on 32 vCPUs (AMD EPYC, Intel Xeon).", "r²SCAN single point in VASP, with Bader's charges by critic2 (184 atoms): 85 s on 32 vCPUs (AMD EPYC).", "RPBE relaxation of the crystal's own cell in VASP (2 atoms): 19 s on 16 vCPUs (Intel Xeon).", "RPBE relaxation in VASP (184 atoms): 83 s on 32 vCPUs (AMD EPYC).", "a leg of a RPBE trajectory in VASP, 4 runs (184 atoms): 1,009 to 2,309 s each on 32 vCPUs (AMD EPYC, Intel Xeon).", "RPBE relaxation after a trajectory, in VASP, 2 runs (184 atoms): 187 to 760 s each on 32 vCPUs (AMD EPYC)."]}